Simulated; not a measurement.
{"formula": "Dy5Ni2Sb", "space_group": "I4/mcm", "property": "electric field gradients and quadrupole couplings", "method": {"name": "r²SCAN", "program": "our DFT code", "known_error": "In our tests on 74 crystals, 83 quadrupole couplings of various elements lay typically 10% from the measured ones, and within 25% four times in five, though small ones can be far off."}, "notes": ["The gradients are for atoms at rest. Vzz is the tensor's principal value of largest size. A coupling is the size of eQVzz/h, for the isotope's tabulated quadrupole moment Q (Stone, IAEA, INDC(NDS)-0833, 2021). A site's number counts its element's sites in the structure's order.", "Spin–orbit coupling is left out, which can move the gradients at and beside Sb. In our tests it moved some heavy elements' by next to nothing, and Bi's in Bi₂Se₃ by over half.", "The gradient at Ni is less sure than the known error says. In our repeats of gradients over 0.3 × 10²¹ V/m² that passed our other checks, our DFT code's and VASP's sizes differed by over a quarter at 17 of 48 sites of Ni and 12 of 44 of Ir, against 4% of all others.", "In our tests on five metals of lanthanides with 4f in the core, each relaxed in both codes, our DFT code's and VASP's gradients at atoms other than the lanthanide and Pt differed by up to a quarter, and small ones and their asymmetries by more.", "Any hyperfine field from the 4f moments of Dy is left out.", "The remaining notes are on the crystal's structure and ground state.", "Dy is calculated as trivalent, with its 4f electrons held in the core, so their moment and levels are left out. Its PAW file is pslibrary's, regenerated with an added f projector that was set by agreement with VASP.", "The ground state's values with spin–orbit coupling are our DFT code's without it, plus the changes that VASP finds in r²SCAN, since our DFT code can't add it with our PAW files that hold 4f electrons in the core."], "caution": "Some of these results are doubtful; see the notes after them.", "structure": {"cell": {"a": 7.632, "c": 13.153}, "sites": [["Dy", "4c", 0, 0, 0], ["Dy", "16l", 0.1564, 0.6564, 0.1361], ["Ni", "8h", 0.3695, 0.8695, 0], ["Sb", "4a", 0, 0, 0.25]], "relaxed_in": "r²SCAN", "starting_structure": "a calculated one from the Materials Project"}, "values": {"sites": {"Dy1": {"Vzz_1e21_V_per_m2": null}, "Dy2": {"Vzz_1e21_V_per_m2": null}, "Ni": {"Vzz_1e21_V_per_m2": -3.34, "asymmetry": 0.73, "isotope": "61Ni", "quadrupole_coupling_size_MHz": 13.1, "highest_NQR_line_MHz": 7.09}, "Sb": {"Vzz_1e21_V_per_m2": 0.3, "asymmetry": 0.0, "Vzz_axis": "along c (towards a neighbouring Dy)", "isotope": "121Sb", "quadrupole_coupling_size_MHz": 3.88, "highest_NQR_line_MHz": 1.17}}}, "ground_state": {"method": "r²SCAN", "program": "our DFT code", "energy_above_hull_meV_per_atom": 11, "magnetic_order_without_4f_moments": "none"}, "notes_on_the_results": {"notes": ["In 10²¹ V/m², Vzz comes out as +9.04 (asymmetry 0.00) at Dy1 and −3.73 (asymmetry 0.79) at Dy2. That isn't given as a value, since the 4f electrons are frozen as a round shell, which leaves out their own gradient.", "At Sb, a coarser mesh of k-points changes the gradient by 15%.", "By Löwdin's projections, Sb's p orbital along the axis of Vzz holds 1.29 electrons, and the two across it 1.30 each on average. These counts move charge from anions to cations, so they compare only between sites with like neighbours, and to about 0.03 electron. In our tests an imbalance of under 0.2 electron followed the gradient poorly.", "At Ni, a coarser mesh of k-points may change the gradient by up to a quarter, or by 0.04 × 10²¹ V/m² where it is small."]}, "run_times": {"this_property": ["Our DFT code, r²SCAN single point with electric field gradients (16 atoms, 600 k-points): 20 s on 16 vCPUs (AMD EPYC).", "Our DFT code, r²SCAN single point with electric field gradients (16 atoms, 245 k-points): 30 s on 4 vCPUs (AMD EPYC).", "Our DFT code, r²SCAN single point (16 atoms, 245 k-points): 43 s on 4 vCPUs (AMD EPYC).", "Together these used 10 vCPU-minutes."]}}